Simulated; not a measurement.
{"formula": "C15H15F2N3O4S", "space_group": "P-1", "property": "effective masses", "method": {"name": "r²SCAN+rVV10 without spin–orbit coupling or phonons, as the bare bands' conductivity masses, averaged over each edge's carriers at 300 K", "program": "The DFT code and BoltzTraP2 26.3.1"}, "notes": ["A carrier's mass is the harmonic mean over directions.", "The distance to the next band is the least at one k-point, among the states within 0.1 eV of the edge.", "A density-of-states mass gives the effective density of states at 300 K, and can lie under the conductivity mass where a band isn't parabolic.", "Values are capped at 50 mₑ. A heavier mass is only rough, and the interpolation's noise can make it far too light.", "Coordinates of k are in the reciprocal axes of the conventional cell.", "The remaining notes are on the crystal's structure and ground state.", "In a crystal of molecules, the gap in r²SCAN+rVV10 was typically 35 to 45% narrower than by G₀W₀ in our tests."], "structure": {"cell": {"a": 8.926, "b": 9.444, "c": 10.515, "alpha": 69.98, "beta": 79.38, "gamma": 69.26}, "sites": [["C", "2i", 0.0875, 0.2443, 0.4813], ["C", "2i", 0.1051, 0.8046, 0.1377], ["C", "2i", 0.1049, 0.3216, 0.3445], ["C", "2i", 0.1312, 0.0809, 0.5361], ["C", "2i", 0.1708, 0.2303, 0.255], ["C", "2i", 0.1926, 0.9967, 0.4435], ["C", "2i", 0.2145, 0.0646, 0.3054], ["C", "2i", 0.2297, 0.2514, 0.0118], ["C", "2i", 0.2834, 0.4847, 0.6545], ["C", "2i", 0.2964, 0.3453, 0.7644], ["C", "2i", 0.3307, 0.4773, 0.5243], ["C", "2i", 0.3624, 0.1966, 0.7406], ["C", "2i", 0.3883, 0.7446, 0.9889], ["C", "2i", 0.396, 0.3289, 0.5028], ["C", "2i", 0.4128, 0.1894, 0.6101], ["H", "2i", 0.022, 0.1842, 0.8516], ["H", "2i", 0.0698, 0.45, 0.3087], ["H", "2i", 0.1171, 0.023, 0.6438], ["H", "2i", 0.1202, 0.9116, 0.1439], ["H", "2i", 0.1723, 0.6983, 0.2124], ["H", "2i", 0.179, 0.4301, 0.0957], ["H", "2i", 0.2183, 0.4788, 0.8955], ["H", "2i", 0.2342, 0.5988, 0.6735], ["H", "2i", 0.2683, -0.009, 0.2398], ["H", "2i", 0.3193, 0.5841, 0.4396], ["H", "2i", 0.374, 0.089, 0.824], ["H", "2i", 0.4008, 0.8459, 0.0087], ["H", "2i", 0.4271, 0.6362, 0.0726], ["H", "2i", 0.4525, 0.7307, 0.893], ["H", "2i", 0.4637, 0.0758, 0.5909], ["O", "2i", 0.1584, 0.6341, 0.9731], ["O", "2i", 0.2452, 0.1141, 0.0208], ["O", "2i", 0.4201, 0.4446, 0.2722], ["O", "2i", 0.4843, 0.8116, 0.6494], ["N", "2i", 0.1952, 0.3114, 0.1192], ["N", "2i", 0.2448, 0.366, 0.8905], ["N", "2i", 0.447, 0.3198, 0.3676], ["S", "2i", 0.1794, 0.7872, 0.9717], ["F", "2i", 0.025, 0.3326, 0.5667], ["F", "2i", 0.2341, 0.837, 0.4906]], "relaxed_in": "r²SCAN+rVV10", "starting_structure": "a measured one from the Crystallography Open Database"}, "values": {"electron_mass_mₑ": 11, "electron_masses_by_direction_mₑ": {"along c": 4.0, "at 22° from b": "over 50", "at 8° from the normal to the bc plane": "over 50"}, "electron_density_of_states_mass_mₑ": 12, "effective_density_of_conduction_states_at_300_K_per_cm3": 1.1e+21, "conduction_bottom_at": "Γ", "distance_to_the_next_conduction_band_eV": 0.0, "hole_mass_mₑ": 9.9, "hole_masses_by_direction_mₑ": {"at 20° from the normal to the ac plane": 6.3, "at 10° from [10−1]": 8.7, "at 14° from [111]": 36}, "hole_density_of_states_mass_mₑ": 7.5, "effective_density_of_valence_states_at_300_K_per_cm3": 5.2e+20, "valence_top_at": "near k = (0.14, −0.35, 0.19)", "distance_to_the_next_valence_band_eV": 0.0}, "ground_state": {"method": "r²SCAN+rVV10", "program": "dft", "energy_above_hull_meV_per_atom": 330, "magnetic_order": "none"}, "notes_on_the_results": {"notes": ["Electrons, whose edge lies at Γ: 4.00 mₑ along c, 55 at 22° from b and 210 at 8° from the normal to the bc plane, with a harmonic mean of 11.0. Their density-of-states mass, with all bands and valleys, is 12.1 mₑ. At the edge's own wavevector, the next band lies 0.06 eV higher. Among the states within 0.1 eV of the edge, that vertical distance falls to zero."], "on_the_method": {"known_error": "We have no test on crystals of molecules or on bands as narrow as its electrons' and holes', whose masses depend strongly on the functional, and whose real carriers often hop as small polarons."}}, "run_times": {"this_property": ["r²SCAN+rVV10 single point with band energies, 5 runs (80 atoms, 12 k-points): from 5 s (bands at 2 k-points) to 97 s (bands at 320 k-points) on 16 vCPUs, summing to 3.8 min.", "BoltzTraP2, band interpolation and Boltzmann transport (80 atoms, 5 bands, 304 irreducible k-points): 2 s on 4 vCPUs (Intel Xeon).", "Together these used 61 vCPU-minutes."]}}